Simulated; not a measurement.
{"formula": "Sr3AlAs3", "space_group": "Cmce", "property": "point defect", "of": {"defect": "Mg on Al's site"}, "method": {"name": "r²SCAN+rVV10 supercell at one k-point, searched from several starting structures in PBEsol, corrected for its size, and set against HSE06's band edges", "program": "VASP 6.6.1, with our DFT code for the band edges and the permittivity, and pydefect 0.10.1 for the correction", "known_error": "Twenty-four acceptors' levels were 0.26 eV from measured ones on average, and mostly too deep, and localised holes were up to 0.8 eV too deep; formation energies were 0.5 eV off for Schottky and Frenkel pairs, nearly all in halides, and a like calculation of neutral oxygen vacancies was 0.8 eV off."}, "notes": ["Charges from +1 to −1 were calculated, in a supercell of 56 atoms whose images lie 10.1 Å apart. There, at one mean-value k-point, away from Γ, VASP relaxed nine defect structures with PBEsol, and then, with r²SCAN+rVV10, the best at each charge that the defect held. A relaxation stops, often at its first step in the second functional, once it is predicted to gain under 4 meV more in the first or 8 meV in the second, and that gain is counted. One that runs out of steps may have up to 50 meV left. The size correction (after Kumagai and Oba) uses a static permittivity of 14.7 to 16.5 by axis.", "Only the nearest neighbours are listed, so longer bonds may be left out.", "The remaining notes are on the crystal's structure and ground state.", "The gap in r²SCAN+rVV10 is typically 20 to 30% too narrow, by our tests."], "caution": "The crystal's structure or ground state is in some doubt; see the notes after the results.", "values": {"host_band_gap_eV": 1.58, "stable_charges": [0, -1], "further_charges_may_be_stable": true, "transition_levels": [{"charges": "0/-1", "above_valence_band_eV": 0.23, "below_conduction_band_eV": 1.36, "kind": "hole localised at the defect"}], "formation_energy_with_fermi_level_at_valence_band_top_eV": {"0": 0.91, "-1": 1.13}, "formation_energy_with_fermi_level_in_mid_gap_eV": 0.34, "growth_for_these_energies": {"favours_the_defect": "most", "chemical_potentials_from_elements_at_0_K_eV": {"Mg": -1.16, "Al": -1.08}, "in_equilibrium_with": ["solid Sr₅As₄ (structure by analogy)", "solid SrMg₂As₂ from the Materials Project"]}, "unpaired_electrons": {"0": 1, "-1": 0}, "capture_of_a_carrier": {"charge_before": 0, "captures": "electron", "zero_phonon_line_eV": 1.36, "relaxation_energy_eV": 0.25, "mean_phonon_energy_meV": 22, "huang_rhys_factor": 11.7, "classical_barrier_to_nonradiative_capture_eV": 1.21, "emission_peak_if_radiative_eV": 1.1, "emission_width_at_300_K_eV": 0.28}}, "structure": {"cell": {"a": 19.129, "b": 6.564, "c": 12.688}, "sites": [["Sr", "8f", 0, 0.174, 0.1512], ["Sr", "16g", 0.1769, 0.1877, 0.8687], ["Al", "8d", 0.4153, 0, 0], ["As", "8f", 0, 0.2096, 0.3976], ["As", "16g", 0.1586, 0.2042, 0.6201]], "relaxed_in": "r²SCAN+rVV10", "starting_structure": "a measured one from the Crystallography Open Database"}, "ground_state": {"method": "r²SCAN+rVV10", "program": "our DFT code", "energy_above_hull_meV_per_atom": 0, "magnetic_order": "none"}, "notes_on_the_results": {"notes": ["Aligned by the mean electrostatic potential, HSE06's valence-band top lies 0.23 eV below r²SCAN+rVV10's, and its conduction-band bottom 0.10 eV above r²SCAN+rVV10's, whose gap is 1.26 eV with the supercell's settings. Unless it is said below, a deep level stays put while those edges move, so its depth changes by that edge's shift.", "At the level (0/−1) the hole is localised on a pair of As that were 4.24 Å apart. Its energy is taken from the orbital that it empties, in the distorted cell with that orbital filled, since r²SCAN would spread it out, and moves with the valence-band top from r²SCAN to HSE06. It isn't known whether the defect can turn positive, since no starting structure put a second hole into the first one's distortion.", "At a charge of −1, it has 4 As at 2.60 Å and 2 Sr at 3.15 Å, where Al had 4 As at 2.48 Å and 2 Sr at 3.18 Å. At a charge of 0 the defect has the localised hole. It is shared by two As, which close from 4.24 to 4.08 Å and hold 33% and 30% of its orbital.", "At a charge of 0 the defect can capture an electron from the conduction-band bottom, which frees 1.36 eV. The atoms then move, by 2.2 amu^½ Å in mass-weighted distance, and give 0.25 eV to phonons, so the emission peaks at 1.10 eV. Of that relaxation, 0.09 eV is the correction for the cell's size, mostly for the ions' polarisation beyond it. The motion and its forces are only those within the cell. By the forces that set off that motion, the phonons' mean energy is 22 meV, and so the Huang–Rhys factor is 12. That makes the band 0.17 eV wide at half its height in the cold, and 0.28 eV at 300 K. The two states' parabolas cross 1.2 eV up, which is the classical barrier to capture without light. Any error in HSE06's gap passes into these energies. Stiff modes rule the phonons' mean energy, so the Huang–Rhys factor is a lower bound. In our tests in GaN, this method's emission peaks were 0.15 to 0.9 eV too low.", "With the Fermi level less than 0.45 eV below the conduction-band bottom its energy is below zero, so it would form until it had pushed the Fermi level back.", "The remaining notes are on the crystal's structure and ground state.", "Learned potentials relaxed some other structures of this formula and put them higher, and DFT didn't calculate them, so one may still be lower."]}, "run_times": {"this_property": ["Our DFT code, r²SCAN single point (28 atoms, 12 k-points): 18 s on 4 vCPUs (AMD EPYC).", "Our DFT code, r²SCAN single point (28 atoms, 48 k-points): 16 s on 16 vCPUs (AMD EPYC).", "Our DFT code, r²SCAN single point with band energies (28 atoms, 12 k-points, bands at 31 k-points): 17 s on 16 vCPUs (AMD EPYC).", "Our DFT code, r²SCAN single point with band energies (28 atoms, 12 k-points, bands at 4 k-points): 22 s on 4 vCPUs (AMD EPYC).", "Our DFT code, HSE06 single point (28 atoms, 12 k-points): 2.5 min on 32 vCPUs (AMD EPYC).", "Our DFT code, r²SCAN single point with band energies (28 atoms, 45 k-points, bands at 4 k-points): 46 s on 4 vCPUs (Intel Xeon 6975P-C).", "Our DFT code, r²SCAN DFPT Γ-point phonons, permittivity and Born charges with their ground state (28 atoms, 45 k-points, further k-points of its own for the field's response): 18 min on 16 vCPUs (AMD EPYC).", "pydefect, finite-size charge corrections, 13 runs: 2 to 3 s each on 4 vCPUs (AMD EPYC), summing to 29 s.", "Its runs, timed or not, include those on the perfect crystal, and any on an element, but not those behind its hull of competing phases."]}}